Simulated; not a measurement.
{"film": "amorphous In–Ga oxide (In:Ga = 2:1)", "defect": "one added H", "method": "Plane-wave PAW DFT in VASP 6.6.1, with the potentials In_d, Ga_d_GW, Zn, O and H, at 450 eV, in a periodic amorphous cell of about 72 metal atoms, made self-consistent at the one k-point (¼, ¼, ¼). Each run begins with a rough one in PBEsol, which in a charged cell gives a BRMIX warning, as it starts from neutral atoms. Every run is a single point at a structure that r²SCAN relaxed in our DFT code, in a cell that a learned potential had quenched. A defect's structure is a minimum from a search about one site. It needn't be the lowest there, nor its charge the stable one. The cell has one defect for about 100 O, and a uniform background cancels any charge. Its O are matched to the perfect film's by the least movement, which also names any vacant site, and a distance from the defect is from the nearest of that site and its H. r²SCAN and LAK are meta-GGAs, and HSE06 is a screened hybrid. A quadrupole coupling, as NMR sees it, is C_Q = eQV_zz/h, where V_zz is the largest principal value in size of the electric field gradient at the nucleus, with the atoms at rest and no spin. η is that tensor's asymmetry, from 0 to 1, and near 1 the sign of C_Q means little. Q is 2.85783 for ²H, −25.58 for ¹⁷O, 772 for ¹¹⁵In, 107 for ⁷¹Ga and 122 for ⁶⁷Zn, in mb (Pyykkö, Mol. Phys. 116, 1328, 2018), the last good to 8%. The cores are frozen, so their polarisation is left out. The atoms described are any H, any hydroxyl's O, the nearest metal to any H on metal and, where electrons are trapped, the nearby metal or pair of metals whose spheres gain most s electrons in r²SCAN. Beside an H, those must also match the metals that hold the electrons in our DFT code. If that leaves no O or no metal, the most changed one is added, which is that within 4 Å whose 1s level the defect moves most, up or down. In, Ga and Zn count as bonded to O within 2.65, 2.35 and 2.5 Å, and to H within 2.45, 2.2 and 2.25, and H to O within 1.3.", "film's_making": "The film is modelled by 8 cubic, periodic and stoichiometric cells of 180 atoms, with no surface and no hydrogen of their own. A learned potential cooled each from a melt, at 10 K/ps from 1,900 to 700 K, at no pressure. r²SCAN relaxed the cells to zero pressure, though a cube keeps a shear stress of about 1 GPa, and aged them: it put a vacancy (neutral, and +2) or a proton at each O, or a hydride beside each metal atom, relaxed, undid that and relaxed again, and kept any form that was over 0.04 eV lower with no O–O or metal–metal bond. A wider search can still find lower ones. A sputtered or ALD film isn't made so, and its structure may differ.", "known_errors": "Against PySCF's r²SCAN with all electrons in 11 small molecules, the gradients at In, Ga and Zn were on average 10 to 12% too small with the usual potentials, and 2 to 4% with semicore ones, which free the next s and p shells. With either they were about 4% too small at O, and 3% too large at H. In four cells of amorphous InGaZnO₄, semicore potentials raised In's by 10%, Ga's by 9% and Zn's by 4%. No value here is corrected for that. In five defects' cells with the usual potentials, a cutoff of 600 eV or four k-points moved an element's in r²SCAN by under 1% on average. No larger cell was tried, and no second code has repeated a film.", "lab_check": "Against seven measured couplings of Zn, Ga and O in crystalline oxides and hydroxides, r²SCAN's median miss was 20%, which misses our bar of 15%, LAK's 20% and HSE06's 18%. r²SCAN's were 20 to 26% too small at three Ga, 43% at the one Zn, and up to 17% too large at three O. With semicore potentials, which we tried afterwards, its median miss was 18%. We found none at In or H, or in a film.", "series": "Quadrupole couplings: added H atoms in amorphous In–Ga oxide (In:Ga = 2:1)", "cell": {"name": "cell 5, site 160", "atoms_with_no_defect": "In48 Ga24 O108", "side_Å": 13.2, "film's_density_g/cm³": 6.44}, "charge": "−1", "hydrogen_is": "a hydroxyl", "atoms_within_4_Å_of_the_defect_or_described_below,_by_their_numbers_in_this_cell,_xyz_in_Å": "H 180: 0.00 0.00 0.00; O 159: -0.81 -0.27 -0.50; O 166: 1.50 0.13 0.80; In 12: -0.56 -2.48 -0.21; In 32: -0.24 0.90 -2.42; In 7: 0.40 0.51 2.53; O 158: 1.71 0.28 -1.95; O 118: -0.69 2.12 1.54; Ga 51: 2.48 1.13 -0.53; O 97: -1.34 2.19 -1.07; In 20: -2.71 0.93 -0.08; O 132: -0.86 -1.40 2.66; O 160: 1.51 2.80 -0.57; O 124: 0.52 -2.54 -2.01; Ga 64: -0.15 3.30 0.10; O 127: 1.51 -2.98 0.59; In 4: 2.87 -1.34 1.48; Ga 67: -2.26 -2.25 1.79; O 142: -1.88 -0.58 -3.14; O 117: 3.99 -0.02 -0.10", "about_this_form": ["In r²SCAN this form's highest filled level lies over the conduction edge or within 0.3 eV of it, so in a larger cell the band may take its electrons.", "Its H is bonded as at charge +1, and metals nearby trap the two further electrons. Except in Ga-rich films with no In, such forms nearly always lie over their site's form at +1 in HSE06, even with the Fermi level at the conduction edge."], "nuclei": [{"nucleus": "²H of atom 180", "is": "a hydroxyl's H", "neighbours_(and_how_many_O_each_metal_has)": "nearest O at 0.994 and 1.70 Å; its O has In at 2.24 Å (3 O), In at 2.29 Å (5 O), In at 2.33 Å (7 O)", "C_Q_MHz": {"r²SCAN": 0.208, "LAK": 0.206, "HSE06": 0.209}, "η": {"r²SCAN": 0.05, "LAK": 0.05, "HSE06": 0.04}}, {"nucleus": "¹⁷O of atom 159", "is": "a hydroxyl's O", "neighbours_(and_how_many_O_each_metal_has)": "In at 2.24 Å (3 O), In at 2.29 Å (5 O), In at 2.33 Å (7 O); H at 0.994 Å", "from_the_defect_Å": 0.99, "in_the_perfect_film": "Ga at 1.95 Å (4 O), In at 2.05 Å (5 O), In at 2.35 Å (6 O), In at 2.43 Å (6 O)", "moved_from_there_Å": 1.52, "in_the_perfect_film_in_r²SCAN": {"C_Q_MHz": -2.13, "η": 0.91}, "C_Q_MHz": {"r²SCAN": -4.53, "LAK": -4.87, "HSE06": -4.54}, "η": {"r²SCAN": 0.1, "LAK": 0.08, "HSE06": 0.11}}, {"nucleus": "¹¹⁵In of atom 12", "is": "a metal with a share of the trapped electrons", "neighbours": "O at 2.10, 2.24 and 2.28 Å; nearest metal Ga at 2.63 Å", "from_the_defect_Å": 2.55, "in_the_perfect_film": "O at 2.05, 2.10, 2.10, 2.19 and 2.41 Å; nearest metal In at 3.10 Å", "moved_from_there_Å": 1.33, "s_electrons_gained_in_r²SCAN": 0.24, "in_the_perfect_film_in_r²SCAN": {"C_Q_MHz": 310, "η": 0.24}, "C_Q_MHz": {"r²SCAN": -470, "LAK": -483, "HSE06": -500}, "η": {"r²SCAN": 0.37, "LAK": 0.34, "HSE06": 0.36}}, {"nucleus": "⁷¹Ga of atom 67", "is": "a metal with a share of the trapped electrons", "neighbours": "O at 1.80, 1.85 and 1.86 Å; nearest metal In at 2.63 Å", "from_the_defect_Å": 3.66, "in_the_perfect_film": "O at 1.82, 1.83, 1.84 and 1.95 Å; nearest metal In at 3.17 Å", "moved_from_there_Å": 0.28, "s_electrons_gained_in_r²SCAN": 0.05, "in_the_perfect_film_in_r²SCAN": {"C_Q_MHz": 22.7, "η": 0.36}, "C_Q_MHz": {"r²SCAN": 33.0, "LAK": 32.6, "HSE06": 33.8}, "η": {"r²SCAN": 0.3, "LAK": 0.29, "HSE06": 0.31}}], "other_atoms_within_4_Å": {"columns": "the atom (and its neighbours), its distance from the defect in Å, C_Q in MHz in the perfect film in r²SCAN, the same here in r²SCAN, LAK and HSE06, and η here in r²SCAN", "rows": ["O 166 (In2Ga, was In3Ga) 1.70 -1.71 3.71 3.43 3.94 0.45", "In 32 (7 O, was 6 O) 2.60 -148 -149 -148 -155 0.45", "In 7 (6 O) 2.61 -199 -178 -177 -185 0.96", "O 158 (InGa2, was In2Ga2) 2.61 2.29 5.15 4.80 5.37 0.24", "O 118 (InGa2) 2.71 5.18 4.58 4.33 4.75 0.51", "Ga 51 (5 O) 2.78 -20.1 -6.5 -6.5 -6.8 0.53", "O 97 (In3Ga) 2.78 2.66 1.62 1.67 1.58 0.25", "In 20 (5 O, was 6 O) 2.87 248 240 240 253 0.25", "O 132 (In2Ga) 3.13 3.66 4.69 4.39 5.02 0.61", "O 160 (InGa2) 3.23 5.01 4.91 4.58 5.13 0.40", "O 124 (In2Ga) 3.27 5.62 5.44 5.10 5.63 0.41", "Ga 64 (5 O) 3.31 16.8 8.1 8.1 8.5 0.98", "O 127 (In3Ga) 3.40 -2.98 -1.82 -1.81 -1.86 0.46", "In 4 (7 O, was 6 O) 3.49 -184 -247 -246 -259 0.72", "O 142 (In3Ga) 3.70 2.72 2.75 2.50 2.97 0.52", "O 117 (In2Ga2) 3.99 1.97 2.39 2.28 2.42 0.66"]}, "run_times": ["r²SCAN ground state, with core levels and field gradients, in VASP, 2 runs (180 to 181 atoms): 590 to 672 s each on 16 vCPUs (AMD EPYC).", "LAK ground state, with core levels and field gradients, in VASP (181 atoms): 1,691 s on 16 vCPUs (AMD EPYC).", "HSE06 ground state, with core levels and field gradients, in VASP (181 atoms): 4,025 s on 16 vCPUs (AMD EPYC)."]}